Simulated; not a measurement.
{"formula": "RbNpTaO6", "space_group": "Imma", "property": "relaxed structure and formation energy", "method": {"name": "r²SCAN+U (U = 1 eV on Np)", "program": "dft", "known_error": "On 18 oxides and halides of Np and Pu in our tests, each left out of the fit of its elements' energies, it missed measured formation enthalpies by 0.04 eV per atom on average, but, partly against estimated enthalpies, it put some halides 0.05 to 0.27 too low."}, "notes": ["A learned potential took the relaxation's first steps, and DFT finished it. No distortion of lower symmetry was looked for, except any that an order of spins or orbitals brings, so the crystal may be unstable against one.", "The values with spin–orbit coupling rest on a further run, with no atom moved and the spins started along c. All the others leave it out.", "The hull is built from a list of measured and predicted phases of these elements, in the same method. Most of those were relaxed by a learned potential and then loosely by DFT, which in a few left the potential's cell as it was.", "The energies of the metals with a U, and of O₂, F₂ and Cl₂, each have a shift that is fitted to measured formation enthalpies.", "A label such as O1 counts that element's sites, in the structure's order.", "The formation energy is relative to bcc Rb, Np's fitted energy, bcc Ta and O₂'s fitted energy.", "Our list of phases has no other structure of this formula, so none was compared.", "The moments on neptunium are the spins alone, without the orbital moment, which opposes the spin and is usually as large or larger. The real moments on neptunium, and their order, may be quite different, or they may vanish.", "Neptunium has no stable isotope, so this crystal is radioactive.", "Its gap is called direct or indirect in the zone of the magnetic cell, which is twice as large as the crystal's primitive cell and folds its bands.", "The formation energy isn't corrected for spin–orbit coupling.", "In our tests on NpO₂ and PuO₂, the gap in r²SCAN+U was 0.9 to 1.4 eV too narrow (against the measured gaps in McCleskey et al., J. Appl. Phys. 113, 013515, 2013).", "With spin–orbit coupling a gap in r²SCAN+U is usually too narrow, so it needn't be nearer the real one than the gap without.", "r²SCAN+U can choose the wrong magnetic order, or give one to a crystal that really has none."], "caution": "Some of these results are doubtful; see the notes after them.", "values": {"formation_energy_eV_per_atom": -2.935, "energy_above_hull_meV_per_atom": 30, "band_gap_eV": 2.34, "gap_is_direct": true, "least_direct_gap_eV": 2.34, "density_g_per_cm3": 6.48, "volume_Å3_per_atom": 17.06, "magnetic_order": "antiferromagnetic", "kind_of_order_is_decided_in_this_method": true, "net_moment_μB_per_formula_unit": 0.0, "band_gap_with_spin_orbit_eV": 1.95, "dimensions_of_bonding": 3, "is_polar": false, "nearest_neighbours_Å": {"Ta–O": 1.95, "Np–O": 2.04, "Rb–O": 3.2}, "neighbours": {"Rb": "12 O at 3.20 to 3.72 Å [6 more O at 3.99 to 4.05 Å]", "Np": "6 O (4 at 2.04 and 2 at 2.10 Å) [NpO₆ octahedron]", "Ta": "6 O (2 at 1.95 and 4 at 1.99 Å) [TaO₆ octahedron]", "O1": "2 Ta at 1.95 Å (144° apart) and 1 Rb at 3.20 Å", "O2": "2 Np at 2.10 Å (135° apart) and 3 Rb (1 at 3.40 and 2 at 3.72 Å)", "O3": "1 Ta at 1.99 Å, 1 Np at 2.04 Å and 2 Rb at 3.34 and 3.63 Å"}, "shortest_distances_of_other_pairs_Å": {"Ta–Ta": 3.71, "Np–Ta": 3.78, "Np–Np": 3.88}, "lowest_mixture_of_other_formulas": [{"formula": "Rb2Np2O7", "space_group": "Imma", "share_of_atoms": 0.535, "formation_energy_eV_per_atom": -2.801, "structure_is_by_analogy": true}, {"formula": "RbTa5O13", "space_group": "Pbcm", "share_of_atoms": 0.264, "formation_energy_eV_per_atom": -3.166, "structure_is_by_analogy": true}, {"formula": "NpTa3O10", "space_group": "Fddd", "share_of_atoms": 0.194, "formation_energy_eV_per_atom": -3.246, "structure_is_by_analogy": true}, {"formula": "O2", "share_of_atoms": 0.007}], "energy_above_that_mixture_meV_per_atom": 30}, "structure": {"cell": {"a": 7.415, "b": 7.769, "c": 10.663}, "sites": [["Rb", "4e", 0, 0.25, 0.6067], ["Np", "4a", 0, 0, 0], ["Ta", "4c", 0.25, 0.25, 0.25], ["O", "4e", 0, 0.25, 0.3067], ["O", "4e", 0, 0.25, 0.9253], ["O", "16j", 0.1961, 0.0669, 0.1248]], "relaxed_in": "r²SCAN+U (U = 1 eV on Np)", "before_relaxation": {"source": "a calculated one from the Alexandria database", "space_group": "Imma", "cell": {"a": 7.484, "b": 7.828, "c": 10.775}, "sites": [["Rb", "4e", 0, 0.25, 0.6135], ["Np", "4a", 0, 0, 0], ["Ta", "4c", 0.25, 0.25, 0.25], ["O", "4e", 0, 0.25, 0.307], ["O", "4e", 0, 0.25, 0.9264], ["O", "16j", 0.1944, 0.0665, 0.1254]]}}, "notes_on_the_results": {"notes": ["Through its 6 O, Np shares corners with 2 Np (Np–O–Np 135°) and 4 Ta. Through its 6 O, Ta shares corners with 4 Np and 2 Ta (Ta–O–Ta 144°). That count leaves out Rb.", "Occupations of the f shells' natural orbitals, out of 1 for each spin, with U = 1 eV on Np: Np, majority 1.00, 0.38, 0.36, 0.32, 0.14 × 2, 0.13 and minority 0.28, 0.26, 0.22, 0.14, 0.13, 0.12, 0.00. These 5f orbitals are found without spin–orbit coupling, which would mix them, so the real states are combinations of them.", "The electrons with a U may settle in several states, and this is the lowest that a search found in this cell.", "Its band edges weren't searched for again with spin–orbit coupling, so its gap with that may be too wide."]}, "run_times": {"relaxation_and_ground_state": ["The learned potential PET-OMat, first guess at the structure, which DFT may not use (18 atoms): 8 s on 4 vCPUs (AMD EPYC).", "r²SCAN+U single point, 10 runs: from 21 s (18 atoms, 3×3×3 k-mesh, light settings) to 60 s (18 atoms, 4×4×4 k-mesh, spin-polarised, light settings) on 4 vCPUs (Intel Xeon), summing to 7.3 min.", "r²SCAN+U single point, 10 runs (spin-polarised): from 20 s (36 atoms, 24 k-points, light settings) to 75 s (18 atoms, 128 k-points) on 16 vCPUs (Intel Xeon), summing to 6.0 min.", "r²SCAN+U search for the lowest filling of the orbitals, 2 runs (spin-polarised, light settings): 34 s (36 atoms, 4 k-points) and 4.0 min (18 atoms, 2×2×2 k-mesh) on 4 vCPUs (Intel Xeon).", "r²SCAN+U relaxation (18 atoms, 3×3×3 k-mesh, spin-polarised, 7 steps): 67 s on 16 vCPUs (Intel Xeon).", "r²SCAN+U single point with band energies, 3 runs (36 atoms, spin-polarised): from 37 s (18 k-points, bands at 11 k-points) to 2.0 min (64 k-points, bands at 42 k-points) on 16 vCPUs (Intel Xeon), summing to 4.0 min.", "r²SCAN+U+SOC single point with band energies (36 atoms, 18 k-points, bands at 11 k-points): 7.4 min on 16 vCPUs (Intel Xeon).", "Together these used 5.7 vCPU-hours."]}}